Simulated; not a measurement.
{"subject": "A step of wet etching: the Si–O bond of Si(OH)₃–OSO₂OH, attacked in water by H₂PO₄⁻, with 3 further water molecules", "context": "The cluster is a free molecule that stands for one site of SiO₂ in sulfuric acid, with no lattice to hold it. The etchant is met in hot phosphoric acid. Clusters and etchants are crossed systematically, so this needn't be a workable etch, and one step's rate isn't a film's etch rate.", "cluster_smiles": "O=S(=O)(O)[O:2][Si:1](O)(O)O", "etchant_smiles": "[O-:3]P(O)(O)=O", "numbered_atoms": "1 is the centre, 2 leaves it, and 3 or an atom like it attacks. Protons on N, O, S and halogens are free to move, so the names are of the starting forms.", "total_charge": -1, "method": {"search": "A learned potential (OrbMol-v2), with a correction for the solvent that we fitted to DFT, searched at random for the complexes, intermediates and saddles, with protons passing directly or by way of the other molecules. It kept only paths on which the named etchant breaks the named bond, though a water may bind the centre too, and which leave the cluster's other bonds whole. So an attack by another of the molecules, on another bond or on a capping group may be faster. Most of that search ran on a quicker network that we taught to copy the potential, which then refined the lowest. All structures are closed shells, so no path by way of radicals, or of the solid's own electrons and holes, was searched.", "structures_and_vibrations": "B3LYP-D4 in PySCF, in a C-PCM continuum of water with SMD's radii (but at least 2 Å for metals), then converged the lowest candidates, followed each saddle downhill to both its ends by relaxations in short steps, and gave the vibrations, by differences of its forces. Its basis is def2-SVP on H to F, and def2-TZVP on heavier atoms without the main groups' f functions, with diffuse functions on N, chalcogens and halogens. Every structure, vibration and energy here is from DFT or beyond. ", "energies": "Final energies are single points by PySCF, in the def2-TZVPD basis with density fitting, in SMD's continuum of water at 25 °C, with SMD18's radii for Br and I and at least 2 Å for each metal. Elements past Kr have def2's scalar-relativistic core potentials, and there is no other relativity, no spin–orbit coupling and no counterpoise correction. The second continuum is C-PCM, with 1.2 times the van der Waals radii (1.32 Å for H, and at least 2.4 Å for metals) and no surface tensions. The values in a vacuum are on the same structures. There most ions with two or more negative charges don't bind their last electrons, which only the basis holds in. CCSD(T) is a composite estimate of its basis limit in a vacuum, with ωB97M-V's solvation energy added: Hartree–Fock in quadruple zeta, MP2's correlation extrapolated from triple and quadruple zeta (both by PySCF), and Psi4's DLPNO-CCSD(T) less its local MP2 in triple zeta, with its normal cut-offs, but for a tight one on pairs and looser ones on triples. The bases are jun-cc-pV(n+d)Z for H, B to F and Al to Cl, cc-pwCVnZ for the d block, and aug-cc-pwCVnZ less its highest diffuse shell for the heavier p block, with core potentials from Cu on. The d block's outer cores and the heavier p block's d shells are correlated, and other cores are frozen. On 14 small reactions of ours, the local approximation was 0.014 eV (0.6% of their mean size) from canonical CCSD(T) on average, and at most 0.04 eV (3%), and bound every complex a little too weakly.", "charges_and_bond_orders": "Charges, Wiberg's bond orders (both in intrinsic atomic orbitals) and frontier levels are ωB97M-V's in SMD. Atoms are numbered by their lines in that point's own structure, and angles are in degrees.", "free_energies": "A free energy adds to each method's energy the zero-point and thermal terms of a rigid rotor and harmonic oscillator, with Grimme's free-rotor entropy for soft modes, at 1 mol/L. Each state is the lowest arrangement that was found for it, with no symmetry number or entropy of conformers, so values are for one bond. Changes of conformer and of hydrogen bonds, the moves of protons away from an intermediate's centre or within the reactants' and products' complexes, and a metal's uptake of water are all taken to be fast.", "barriers_and_rates": "The barrier is the largest rise in free energy along the path, from the separate reactants, their complex, or any intermediate that is reached before that rise's top. B3LYP-D4, with estimated thermal terms, judges which minima off the path are so reached. But where such a minimum seemed deep enough to raise the barrier, and its way in lay within about 30 kJ/mol of that top, ωB97M-V at 25 °C settles it for all methods. Every method's barrier is along the path that is lowest by ωB97M-V, which needn't be its own lowest. Rates are Eyring's, with no tunnelling or recrossing. The continuum is that of pure water at 25 °C at every temperature, which is a rough stand-in for a hot or concentrated bath, and its own entropy is counted in the energy. Bringing molecules together costs a gas's entropy here, so a barrier from the separate reactants probably grows too fast with temperature, by roughly 15 kJ/mol in 100 K, and these rates give no reliable activation energy."}, "known_errors": "These calculations missed their check against measurements, in every method. On 31 measured rates of molecules in water, ωB97M-V's barriers are 13 kJ/mol (17%) off on average, which is over a hundredfold in rate. It orders 49 of 53 clearly different pairs of molecules' rates rightly, but its differences are about as far off as the measured ones are large. Against 19 etch rates of Si, Ge and their compounds, each taken as one site's barrier, it's 27 kJ/mol (30%) off, and orders only 16 of 21 clear pairs rightly, so it doesn't predict selectivities. Its 22 activation energies are 30 kJ/mol (51%) too low on average. No molecule tested an oxidation, fluoride's attack on Si, or any bond of Si or Ge but Si–O, and nothing tested HfO₂, ZrO₂, a low-k film or any III–V compound but AlN. For Si–O bonds, ωB97M-V's barriers are 13 kJ/mol (19%) too high on average for four methylsiloxanes with H₃O⁺ and OH⁻, but 30 (30%) too low against six etch rates of silica. In our own tests, three new searches in place of the one, with an earlier and less thorough way of following them up, moved 102 barriers by 4 kJ/mol (6%) on average, 13 of them by over 10, and by at most 26. Converging and vibrating the structures again in a triple-zeta basis on every atom moved 21 smaller cases' barriers by 1.2 kJ/mol (1.4%) on average, and by at most 4. The forces leave out the grid's response. Adding it, on a finer grid, moved 34 structures' free energies by 0.3 kJ/mol on average (0.4% of a typical barrier), and by at most 3.", "separate_reactants": {"about": "The zero of every level is the cluster alone at 1 mol/L, and the etchant together with its waters at 1 mol/L, each in the continuum.", "cluster": {"centre": "Si6", "centre's_charge": 1.98, "centre's_neighbours": [{"atoms": "Si6–O5", "group": "O(S), which leaves", "length_ang": 1.697, "bond_order": 0.59, "charge": -0.93, "hydrogen_bonds_accepted": 0}, {"atoms": "Si6–O7", "group": "OH", "length_ang": 1.628, "bond_order": 0.76, "charge": -0.89, "hydrogen_bonds_accepted": 1, "angle_from_the_leaving_atom": 99}, {"atoms": "Si6–O8", "group": "OH", "length_ang": 1.611, "bond_order": 0.8, "charge": -0.9, "hydrogen_bonds_accepted": 0, "angle_from_the_leaving_atom": 112}, {"atoms": "Si6–O9", "group": "OH", "length_ang": 1.609, "bond_order": 0.8, "charge": -0.9, "hydrogen_bonds_accepted": 0, "angle_from_the_leaving_atom": 107}], "highest_filled_eV": -11.837, "lowest_empty_eV": 0.48}, "etchant_with_its_waters": {"molecules": "H₂PO₄⁻ + 3 H₂O", "highest_filled_eV": -10.132}}, "mechanism": "associative: the centre takes a new group, and the bond breaks afterwards", "lowest_path_found": [{"point": "the reactants' complex", "molecules": "SiH₃SO₇⁻ + H₃PO₄ + 3 H₂O", "free_energy_at_25_C_kJ_per_mol": {"ωB97M-V": -63.5, "PBE0-D3(BJ)": -71.8, "r²SCAN-D4": -71.1, "LC-ωPBE-D3(BJ)": -66.4, "ωB97M-V in C-PCM": -69.8}, "energy_without_thermal_terms_by_ωB97M-V_kJ_per_mol": -126.7, "centre": "Si6", "centre's_charge": 1.95, "centre's_neighbours": [{"atoms": "Si6–O5", "group": "O(S), which leaves", "length_ang": 1.669, "bond_order": 0.65, "charge": -0.96, "hydrogen_bonds_accepted": 0}, {"atoms": "Si6–O7", "group": "OH", "length_ang": 1.627, "bond_order": 0.75, "charge": -0.89, "hydrogen_bonds_accepted": 1, "angle_from_the_leaving_atom": 111}, {"atoms": "Si6–O8", "group": "OH", "length_ang": 1.624, "bond_order": 0.78, "charge": -0.9, "hydrogen_bonds_accepted": 0, "angle_from_the_leaving_atom": 110}, {"atoms": "Si6–O9", "group": "OH", "length_ang": 1.619, "bond_order": 0.78, "charge": -0.92, "hydrogen_bonds_accepted": 0, "angle_from_the_leaving_atom": 107}]}, {"point": "saddle 1", "what": "Between the two ends of its descents, Si6–O12 forms.", "unstable_mode_per_cm": "100i", "that_mode_mostly_changes": ["Si6–O12"], "free_energy_at_25_C_kJ_per_mol": {"ωB97M-V": -38.2, "PBE0-D3(BJ)": -40.0, "r²SCAN-D4": -41.2, "LC-ωPBE-D3(BJ)": -38.4, "ωB97M-V in C-PCM": -46.8}, "energy_without_thermal_terms_by_ωB97M-V_kJ_per_mol": -100.8, "centre": "Si6", "centre's_charge": 1.91, "centre's_neighbours": [{"atoms": "Si6–O5", "group": "O(S), which leaves", "length_ang": 1.7, "bond_order": 0.62, "charge": -0.96, "hydrogen_bonds_accepted": 0}, {"atoms": "Si6–O7", "group": "OH", "length_ang": 1.622, "bond_order": 0.79, "charge": -0.9, "hydrogen_bonds_accepted": 0, "angle_from_the_leaving_atom": 98}, {"atoms": "Si6–O8", "group": "OH", "length_ang": 1.645, "bond_order": 0.73, "charge": -0.88, "hydrogen_bonds_accepted": 1, "angle_from_the_leaving_atom": 102}, {"atoms": "Si6–O9", "group": "OH", "length_ang": 1.66, "bond_order": 0.68, "charge": -0.86, "hydrogen_bonds_accepted": 2, "angle_from_the_leaving_atom": 101}, {"atoms": "Si6–O12", "group": "O(P)", "length_ang": 2.436, "bond_order": 0.16, "charge": -1.03, "hydrogen_bonds_accepted": 0, "angle_from_the_leaving_atom": 175}]}, {"point": "intermediate 1", "what": "an adduct", "molecules": "SiH₆PSO₁₁⁻ + 3 H₂O", "free_energy_at_25_C_kJ_per_mol": {"ωB97M-V": -53.0, "PBE0-D3(BJ)": -59.8, "r²SCAN-D4": -60.2, "LC-ωPBE-D3(BJ)": -59.6, "ωB97M-V in C-PCM": -60.4}, "energy_without_thermal_terms_by_ωB97M-V_kJ_per_mol": -119.6, "centre": "Si6", "centre's_charge": 1.87, "centre's_neighbours": [{"atoms": "Si6–O5", "group": "O(S), which leaves", "length_ang": 1.809, "bond_order": 0.5, "charge": -0.96, "hydrogen_bonds_accepted": 0}, {"atoms": "Si6–O7", "group": "OH", "length_ang": 1.654, "bond_order": 0.73, "charge": -0.91, "hydrogen_bonds_accepted": 0, "angle_from_the_leaving_atom": 87}, {"atoms": "Si6–O8", "group": "OH", "length_ang": 1.667, "bond_order": 0.7, "charge": -0.88, "hydrogen_bonds_accepted": 1, "angle_from_the_leaving_atom": 93}, {"atoms": "Si6–O9", "group": "OH", "length_ang": 1.688, "bond_order": 0.65, "charge": -0.86, "hydrogen_bonds_accepted": 2, "angle_from_the_leaving_atom": 92}, {"atoms": "Si6–O12", "group": "O(P)", "length_ang": 1.838, "bond_order": 0.45, "charge": -0.97, "hydrogen_bonds_accepted": 0, "angle_from_the_leaving_atom": 176}]}, {"point": "saddle 2", "what": "Between the two ends of its descents, Si6–O5 breaks.", "unstable_mode_per_cm": "116i", "that_mode_mostly_changes": ["O5–Si6"], "free_energy_at_25_C_kJ_per_mol": {"ωB97M-V": -36.3, "PBE0-D3(BJ)": -46.1, "r²SCAN-D4": -47.1, "LC-ωPBE-D3(BJ)": -42.7, "ωB97M-V in C-PCM": -36.8}, "energy_without_thermal_terms_by_ωB97M-V_kJ_per_mol": -112.4, "centre": "Si6", "centre's_charge": 1.89, "centre's_neighbours": [{"atoms": "Si6–O5", "group": "O(S), which leaves", "length_ang": 2.145, "bond_order": 0.3, "charge": -0.99, "hydrogen_bonds_accepted": 0}, {"atoms": "Si6–O7", "group": "OH", "length_ang": 1.71, "bond_order": 0.6, "charge": -0.87, "hydrogen_bonds_accepted": 1, "angle_from_the_leaving_atom": 177}, {"atoms": "Si6–O8", "group": "OH", "length_ang": 1.641, "bond_order": 0.76, "charge": -0.91, "hydrogen_bonds_accepted": 0, "angle_from_the_leaving_atom": 81}, {"atoms": "Si6–O9", "group": "OH", "length_ang": 1.642, "bond_order": 0.75, "charge": -0.89, "hydrogen_bonds_accepted": 1, "angle_from_the_leaving_atom": 87}, {"atoms": "Si6–O10", "group": "O(P)", "length_ang": 1.678, "bond_order": 0.61, "charge": -0.97, "hydrogen_bonds_accepted": 0, "angle_from_the_leaving_atom": 84}]}, {"point": "the products' complex", "molecules": "SiH₅PO₇ + HSO₄⁻ + 3 H₂O", "free_energy_at_25_C_kJ_per_mol": {"ωB97M-V": -87.5, "PBE0-D3(BJ)": -99.7, "r²SCAN-D4": -96.8, "LC-ωPBE-D3(BJ)": -94.2, "ωB97M-V in C-PCM": -98.3}, "energy_without_thermal_terms_by_ωB97M-V_kJ_per_mol": -145.5, "centre": "Si6", "centre's_charge": 1.96, "centre's_neighbours": [{"atoms": "Si6–O5", "group": "O(S), which leaves", "length_ang": 3.613, "bond_order": 0, "charge": -1.0, "hydrogen_bonds_accepted": 1}, {"atoms": "Si6–O7", "group": "OH", "length_ang": 1.621, "bond_order": 0.78, "charge": -0.91, "hydrogen_bonds_accepted": 0}, {"atoms": "Si6–O8", "group": "OH", "length_ang": 1.623, "bond_order": 0.78, "charge": -0.93, "hydrogen_bonds_accepted": 0}, {"atoms": "Si6–O9", "group": "OH", "length_ang": 1.628, "bond_order": 0.75, "charge": -0.9, "hydrogen_bonds_accepted": 1}, {"atoms": "Si6–O10", "group": "O(P)", "length_ang": 1.658, "bond_order": 0.64, "charge": -0.98, "hydrogen_bonds_accepted": 0}]}], "barrier": {"at_25_C_kJ_per_mol": {"ωB97M-V": 27.2, "PBE0-D3(BJ)": 31.9, "r²SCAN-D4": 29.9, "LC-ωPBE-D3(BJ)": 28.1, "ωB97M-V in C-PCM": 33.0}, "range_over_the_methods_kJ_per_mol": 5.8, "that_range_as_percent_of_ωB97M-V's_barrier": 21, "by_ωB97M-V_it_runs": "from the reactants' complex to saddle 2", "its_parts_by_ωB97M-V_kJ_per_mol": {"energy_in_a_vacuum": 15.6, "the_continuum": -1.3, "zero_point_energy": 5.9, "thermal_enthalpy": -6.2, "minus_T_times_entropy": 13.2}, "the_same_rise_by_the_structures'_B3LYP-D4_kJ_per_mol": 32.6}, "rates": [{"celsius": 25, "barrier_by_ωB97M-V_kJ_per_mol": 27.2, "log10_of_the_rate_per_second_with_1_mol_per_L_of_etchant": {"ωB97M-V": 8.0, "PBE0-D3(BJ)": 7.2, "r²SCAN-D4": 7.6, "LC-ωPBE-D3(BJ)": 7.9, "ωB97M-V in C-PCM": 7.0}, "log10_of_the_dilute_rate_constant_from_the_separate_reactants_by_ωB97M-V_L_per_mol_s": "so high that the reactants' meeting would limit it"}, {"celsius": 80, "barrier_by_ωB97M-V_kJ_per_mol": 29.3, "log10_of_the_rate_per_second_with_1_mol_per_L_of_etchant": {"ωB97M-V": 8.5, "PBE0-D3(BJ)": 8.1, "r²SCAN-D4": 8.4, "LC-ωPBE-D3(BJ)": 8.7, "ωB97M-V in C-PCM": 7.7}}, {"celsius": 160, "barrier_by_ωB97M-V_kJ_per_mol": 32.5, "log10_of_the_rate_per_second_with_1_mol_per_L_of_etchant": {"ωB97M-V": 9.0, "PBE0-D3(BJ)": 9.0, "r²SCAN-D4": 9.2, "LC-ωPBE-D3(BJ)": 9.4, "ωB97M-V in C-PCM": 8.3}}], "net_reaction": {"about": "That bond's reaction with the neutral reagent, between separate molecules in the continuum with no explicit water, each at 1 mol/L but for water, which is pure. Against eight measured equilibria, ωB97M-V's net reactions are 28 kJ/mol (109%) too favourable for the four in which HF replaces a borate's OH, and 6 (47%) off on average for the rest.", "smiles": "O=P(O)(O)O + O=S(=O)(O)O[Si](O)(O)O >> O=P(O)(O)O[Si](O)(O)O + O=S(=O)(O)O", "free_energy_at_25_C_kJ_per_mol": {"ωB97M-V": -7.0, "PBE0-D3(BJ)": -7.3, "r²SCAN-D4": -6.7, "LC-ωPBE-D3(BJ)": -7.4, "CCSD(T)": -7.3, "ωB97M-V in C-PCM": -8.7}, "energy_without_thermal_terms_by_ωB97M-V_kJ_per_mol": -8.0}, "other_saddles_or_held_points": {"about": "These are the structures' own B3LYP-D4 energies, with no thermal terms, above the reactants' complex. None is on the paths above.", "list": [{"between": ["intermediate 1", "an adduct"], "is_a_saddle": true, "energy_kJ_per_mol": 20.3, "changing_bonds_ang": ["O–H 1.21", "O–H 1.21"]}, {"between": ["the products' complex", "an adduct"], "is_a_saddle": true, "energy_kJ_per_mol": 29.2, "changing_bonds_ang": ["O–Si 1.89", "O–H 1.23", "O–H 1.19"]}, {"between": ["the reactants' complex", "an adduct"], "is_a_saddle": true, "energy_kJ_per_mol": 67.7, "changing_bonds_ang": ["Si–O 2.23", "O–H 1.42", "O–H 1.06"]}]}, "starts_in_the_search": 10268, "series": ["Si(OH)₃ bound to a glass's dopant through O, in which what changes is the group that leaves", "Si(OH)₃–OSO₂OH with each etchant"], "structures_ang": {"the separate cluster": ["O 1.312 2.510 -1.358", "S 0.370 1.463 -1.152", "O -0.122 0.714 -2.268", "O -0.828 2.095 -0.358", "O 0.981 0.462 -0.113", "Si 0.271 -0.920 0.569", "O -1.264 -0.393 0.701", "O 0.488 -2.220 -0.358", "O 1.059 -1.242 1.934", "H -1.404 1.381 0.020", "H -2.007 -0.964 0.951", "H 0.078 -2.279 -1.235", "H 1.067 -0.608 2.668"], "the reactants' complex": ["O 2.882 -0.368 2.696", "S 1.858 0.231 1.870", "O 2.156 1.588 1.426", "O 0.508 0.095 2.429", "O 1.813 -0.669 0.549", "Si 1.781 -0.380 -1.095", "O 0.630 0.709 -1.464", "O 3.267 0.017 -1.617", "O 1.424 -1.790 -1.805", "O -3.395 -1.994 -2.100", "P -2.372 -1.199 -1.390", "O -2.996 -0.410 -0.190", "O -1.172 -2.050 -0.814", "O -1.690 -0.173 -2.380", "O -0.850 -2.237 1.709", "O 0.262 2.922 -0.100", "O -1.672 1.303 1.159", "H -0.826 0.217 -2.055", "H 0.517 1.597 -1.013", "H 3.688 0.834 -1.309", "H 0.520 -2.118 -1.607", "H -2.413 0.274 0.316", "H -1.083 -2.120 0.211", "H -1.693 -2.257 2.188", "H -0.390 -1.428 2.027", "H 0.972 2.757 0.557", "H 0.429 3.799 -0.480", "H -0.945 0.866 1.654", "H -1.210 1.984 0.628"], "saddle 1": ["O 3.494 1.643 -1.899", "S 2.289 1.958 -2.666", "O 2.527 2.228 -4.068", "O 1.435 2.948 -2.000", "O 1.428 0.606 -2.653", "Si 0.805 -0.138 -1.257", "O 0.054 -1.380 -1.982", "O 2.166 -0.429 -0.380", "O -0.150 1.072 -0.643", "O -0.704 0.742 1.936", "P -0.618 -0.840 1.952", "O -0.219 -1.336 0.601", "O 0.363 -1.245 3.099", "O -1.979 -1.373 2.488", "O -2.961 0.788 -0.943", "O 2.773 -1.107 2.219", "O -3.961 -0.815 0.988", "H -3.342 1.679 -0.908", "H -0.414 -1.968 -1.368", "H 2.935 0.083 -0.707", "H 0.126 1.957 -0.973", "H -1.995 0.923 -0.841", "H 1.348 -1.212 2.813", "H -3.608 -0.226 0.267", "H -4.293 -1.607 0.537", "H -0.512 1.083 1.020", "H 2.589 -0.901 1.270", "H 3.219 -1.969 2.214", "H -2.795 -1.163 1.886"], "intermediate 1": ["O 3.425 1.482 -1.873", "S 2.168 1.787 -2.576", "O 2.352 2.036 -3.997", "O 1.407 2.854 -1.897", "O 1.289 0.502 -2.470", "Si 0.651 -0.267 -0.962", "O -0.036 -1.414 -1.937", "O 2.168 -0.455 -0.296", "O -0.199 1.124 -0.528", "O -0.721 0.790 1.985", "P -0.553 -0.769 1.902", "O -0.074 -1.117 0.498", "O 0.431 -1.245 2.992", "O -1.883 -1.456 2.258", "O -2.971 0.955 -0.923", "O 2.822 -1.013 2.248", "O -3.846 -0.878 0.825", "H -3.356 1.829 -0.759", "H -0.540 -2.088 -1.459", "H 2.867 0.047 -0.765", "H 0.150 1.939 -0.959", "H -2.003 1.074 -0.800", "H 1.448 -1.163 2.741", "H -3.543 -0.195 0.160", "H -4.134 -1.644 0.305", "H -0.559 1.194 1.077", "H 2.665 -0.829 1.282", "H 3.294 -1.860 2.281", "H -2.718 -1.222 1.649"], "saddle 2": ["O 2.637 -0.658 -1.456", "S 2.001 0.597 -1.919", "O 2.889 1.415 -2.736", "O 0.757 0.256 -2.693", "O 1.582 1.376 -0.695", "Si 0.726 0.746 1.168", "O 0.108 0.309 2.702", "O 1.286 2.219 1.628", "O 1.596 -0.636 1.000", "O -0.727 0.798 0.331", "P -1.783 -0.110 -0.376", "O -2.630 -0.899 0.562", "O -2.663 0.864 -1.222", "O -0.989 -1.065 -1.334", "O 0.515 -3.103 1.618", "O -1.403 -1.771 2.644", "O -1.263 2.076 -3.007", "H -0.292 -0.600 -1.917", "H -0.833 -0.930 2.799", "H 1.714 2.727 0.923", "H 2.079 -0.761 0.144", "H -0.291 1.031 3.209", "H -2.147 1.398 -1.933", "H 0.277 -3.545 0.788", "H 0.992 -2.280 1.350", "H -1.991 -1.503 1.851", "H -0.714 -2.435 2.257", "H -0.988 2.961 -2.720", "H -0.445 1.521 -2.967"], "the products' complex": ["O 1.738 1.449 -4.067", "S 1.267 0.991 -2.778", "O 0.891 2.092 -1.865", "O -0.069 0.214 -3.096", "O 2.173 0.048 -2.113", "Si 1.113 0.565 1.302", "O 1.528 0.355 2.855", "O 1.524 2.044 0.776", "O 1.851 -0.626 0.473", "O -0.533 0.396 1.188", "P -1.679 -0.139 0.243", "O -2.549 -1.090 1.108", "O -2.637 1.057 -0.024", "O -1.101 -0.767 -0.982", "O 0.963 -3.231 0.807", "O -1.326 -3.018 2.195", "O -1.715 2.885 -1.548", "H -0.495 -0.162 -2.242", "H -1.107 -2.794 3.113", "H 1.349 2.211 -0.182", "H 2.013 -0.458 -0.492", "H 1.048 0.823 3.556", "H -2.274 1.805 -0.634", "H 1.334 -2.328 0.680", "H 1.664 -3.732 1.251", "H -2.051 -1.885 1.557", "H -0.450 -3.113 1.726", "H -1.706 3.748 -1.105", "H -0.767 2.659 -1.701"]}, "run_times": ["search by a learned potential (OrbMol-v2) plus a model of solvation (29 atoms): 788 s on 32 vCPUs (AMD EPYC).", "convergence of saddles, with the descents to their ends, by B3LYP-D4 in C-PCM water, in PySCF, 5 runs (29 atoms): 837 to 1,320 s each on 16 vCPUs (AMD EPYC, Intel Xeon).", "relaxation of the lowest candidates by B3LYP-D4 in C-PCM water, in PySCF, 4 runs (29 atoms): 43 to 699 s each on 16 vCPUs (AMD EPYC).", "vibrations by B3LYP-D4 in C-PCM water, in PySCF, 6 runs (29 atoms): 990 to 1,696 s each on 32 vCPUs (AMD EPYC, Intel Xeon).", "def2-TZVPD single points in PySCF, in four functionals in SMD water, and in ωB97M-V also in C-PCM and a vacuum, 9 runs (29 atoms): 795 to 1,644 s each on 8 vCPUs (AMD EPYC, Intel Xeon).", "search by a learned potential (OrbMol-v2) plus a model of solvation, 3 runs (13 to 16 atoms): 52 to 438 s each on 16 vCPUs (AMD EPYC).", "relaxation of the lowest candidates by B3LYP-D4 in C-PCM water, in PySCF, 4 runs (7 to 16 atoms): 51 to 208 s each on 4 vCPUs (AMD EPYC).", "vibrations by B3LYP-D4 in C-PCM water, in PySCF, 3 runs (13 to 16 atoms): 125 to 207 s each on 16 vCPUs (AMD EPYC).", "search by a learned potential (OrbMol-v2) plus a model of solvation, 2 runs (7 to 8 atoms): 141 to 161 s each on 4 vCPUs (AMD EPYC).", "vibrations by B3LYP-D4 in C-PCM water, in PySCF, 2 runs (7 to 8 atoms): 79 to 86 s each on 4 vCPUs (AMD EPYC).", "relaxation of the lowest candidates by B3LYP-D4 in C-PCM water, in PySCF (14 atoms): 173 s on 8 vCPUs (Intel Xeon).", "def2-TZVPD single points in PySCF, in four functionals in SMD water, and in ωB97M-V also in C-PCM and a vacuum, 5 runs (7 to 16 atoms): 83 to 262 s each on 4 vCPUs (AMD EPYC)."]}